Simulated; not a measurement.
{"step": "CHCC* → CH* + C2*", "face": "Al₃Ta(110)", "about": "Part of a network of reactions for the thermal atomic layer deposition of Al3Ta on itself. The slab was cut from the crystal at rev-vdW-DF2's lattice (a = 3.846, c = 8.550 Å), and is 8.1 Å thick, with its lowest 57% of atoms held and Al outermost. In rev-vdW-DF2 it had the lowest surface energy of 23 endings of 9 low-index faces that aren't polar, each in its smallest cell, at chemical potentials midway between those of the film's equilibria with its two neighbouring solids. In rev-vdW-DF2's tests of this slab with Cl, CO and an adatom, a finer k-mesh than the energies' moved an energy of adsorption by up to 0.01 eV (0.7%), a wider cell (where the site was the same) by 0.01 eV (0.6%), and more held layers by 0.04 eV (2.3%), where the percentages are of those energies' mean size.", "method": "Plane-wave PAW DFT in our DFT code. rev-vdW-DF2 made the structures and vibrations, from starts that learned potentials proposed, and r²SCAN+rVV10, optB88-vdW and RPBE are single points on those structures. optB88-vdW is close kin to rev-vdW-DF2, so their agreement shows little, and RPBE has no dispersion, so it binds large fragments too weakly. A star marks what is adsorbed. Each fragment is alone in its cell on a clean face, where a film that grows is crowded and rough. Energies are electronic, with no zero-point energy unless they say so. The slab is Al66Ta18, with its lowest 48 atoms held, in a cell of 1.40 nm² by 25 Å, with a dipole correction. Its k-mesh is 2×2 shifted for structures and 3×3 for energies, which are extrapolated from a Gaussian smearing of 0.2 eV. Each energy had a search for lower electronic states. rev-vdW-DF2's also tested for a magnet, and the other methods have spin only where it found one. Wavenumbers are with the slab held still, so by the reduced mass the stretch of a bond to one of its atoms is too low, by up to about half where that atom is much the lighter. Reactants and products are each at their lowest found, and apart, from runs that aren't among those timed here. Atoms count as bonded within 1.22 times the sum of their covalent radii plus 0.1 Å, and hollows of different stacking aren't told apart.", "search": "The learned potential PET-MAD began 18 scans and 40 guesses with the bonds half made, and refined the lowest, which it also tried at 24 other places. Another learned potential climbed from 32 copies of the lowest tops. DFT tried 2 of the lowest paths, and a lower one may exist. Moves between sites and conformers are taken to be faster than the step. One calculator jumped between all these structures, which is the likely cause of any warning on its trajectory's energy.", "known_errors": ["Against 15 barriers of small molecules on Ru, Rh, Ir and NiAl, derived from measurements (three are those of functionals that match molecular beams, one of them RPBE), the mean absolute error was 0.41 eV (46% of the mean size) in rev-vdW-DF2, 0.50 (55%) in r²SCAN+rVV10, 0.35 (39%) in optB88-vdW and 0.16 (18%) in RPBE. On average rev-vdW-DF2 put the 7 from the gas 0.56 eV (77%) too low, the 5 splittings on the surface 0.29 eV (31%) too low and the 3 recombinations 0.28 eV (22%) too high. In rev-vdW-DF2, 29 differences between them of over 0.2 eV (0.87 on average) were 58% off, and 86% had the right sign. So rev-vdW-DF2 missed our pass mark (0.2 eV and 25%, with differences under 50% off and 85% right in sign). RPBE met it. Trends between faces are barely tested. No measured case had a halogen, a precursor or a large ligand, or was on Mo or a silicide.", "A random 162 steps were searched again on PET-MAD alone, about three times as hard and from another seed. In rev-vdW-DF2 its top was over 0.1 eV lower (about 14% of a typical barrier) in 24, and that much higher in 11. Only 10 of the lower ones were converged saddles that lead to the products, and those were at most 0.5 eV lower.", "As a test of the program alone, VASP made r²SCAN+rVV10 single points on the same structures for 1099 steps of smaller fragments without spin. Its barriers differed from our DFT code's by a mean 0.004 eV (0.6% of their mean size), and by at most 0.03."], "outcome": "The top is a saddle that was converged on DFT's forces, with a negative curvature along its mode. DFT relaxations from its two sides gave the structures before and after it. Those could stop at 0.05 eV/Å, so either may be a shelf and no true minimum.", "top_above_the_reactants_eV": {"rev-vdW-DF2": 2.01, "r²SCAN+rVV10": 2.09, "optB88-vdW": 1.98, "RPBE": 2.07, "range": "0.11 eV, 5% of their mean size (0.11 eV without RPBE)"}, "reaction_energy_eV": {"rev-vdW-DF2": 1.35, "r²SCAN+rVV10": 1.54, "optB88-vdW": 1.29, "RPBE": 1.46, "range": "0.25 eV, 18% of their mean size (0.25 eV without RPBE)", "signs": "agree"}, "rates": {"about": "By transition-state theory, at kT/h over the highest in free energy of the top and the two sides, with no tunnelling, diffusion or count of equivalent paths. Where two fragments meet, a constant is per site, and is to be multiplied by both coverages. The adsorbate's atoms vibrate harmonically on a rigid slab, with imaginary modes and those under 50 cm⁻¹ raised to that, which understates the entropy of what is loosely bound.", "°C": [200, 300, 400], "forward": {"rev-vdW-DF2_zero_point_change_to_the_top_eV": -0.09, "rev-vdW-DF2_prefactor_over_the_top_at_300_°C_per_s": "1.1e+13", "log10_rate_constant_per_s": {"rev-vdW-DF2": [-7.5, -3.8, -1.3], "r²SCAN+rVV10": [-8.3, -4.5, -1.9], "optB88-vdW": [-7.2, -3.6, -1.1], "RPBE": [-8.1, -4.4, -1.7], "range": [1.1, 0.9, 0.8], "range_without_RPBE": [1.1, 0.9, 0.8]}}, "backward": {"rev-vdW-DF2_zero_point_change_to_the_top_eV": 0.0, "rev-vdW-DF2_prefactor_over_the_top_at_300_°C_per_s": "6.3e+12", "log10_rate_constant_per_s": {"rev-vdW-DF2": [5.8, 7.1, 7.9], "r²SCAN+rVV10": [7.0, 8.0, 8.7], "optB88-vdW": [5.5, 6.8, 7.7], "RPBE": [6.3, 7.4, 8.3], "range": [1.5, 1.2, 1.0], "range_without_RPBE": [1.5, 1.2, 1.0]}}}, "in_rev-vdW-DF2": {"apart": {"CHCC*": "C to 2 Al and 1 Ta (×2); C to 2 Al", "CH*": "C to 2 Al and 1 Ta", "C2*": "C to 2 Al and 1 Ta (×2)"}, "along_the_path": {"before": {"eV_against_the_top_on_the_structures_mesh": -1.98, "parting_C2–C3_Å": 1.4, "bonded": "C to 2 Al and 1 Ta (×2); C to 2 Al"}, "top": {"eV_against_the_top_on_the_structures_mesh": 0.0, "parting_C2–C3_Å": 1.85, "bonded": "C to 2 Al; C to 2 Al and 1 Ta (×2)"}, "after": {"eV_against_the_top_on_the_structures_mesh": -0.32, "parting_C2–C3_Å": 2.54, "bonded": "C to 2 Al; C to 2 Al and 1 Ta (×2)"}}, "at_the_top": {"bonds_to_the_slab_Å": {"C1–Al(s)": [2.05, 2.05], "C2–Ta(s)": [2.1], "C2–Al(s)": [2.18, 2.18], "C3–Al(s)": [1.98, 1.98], "C3–Ta(s)": [2.44]}, "own_bonds_Å": {"C1–C2": 1.33, "C2–C3": 1.85, "C3–H4": 1.09}, "bader_charge_e": -3.39, "bader_charges_e": {"C1": -0.98, "C2": -0.96, "C3": -1.55, "H4": 0.09}, "work_function_eV": {"clean": 4.01, "with_it": 4.34}, "d_band_centre_of_the_bonded_atoms_when_clean_eV": 0.47, "largest_move_of_a_slab_atom_Å": 0.24, "wavenumbers_cm-1": "380i 303 328 403 406 416 482 516 562 892 1373 3062", "structure_Å": "C1 0.00 0.00 1.54; C2 0.00 -1.03 0.70; C3 0.00 -2.87 0.93; H4 -0.01 -2.75 2.01; Al(s) -1.45 0.51 0.18; Al(s) 1.45 0.51 0.18; Ta(s) 0.00 -1.80 -1.26; Al(s) 1.47 -3.92 0.11; Al(s) -1.47 -3.91 0.11"}}, "run_times": ["a search for a fragment's poses with the learned potential PET-MAD (88 atoms): 270 s on 16 vCPUs (AMD EPYC).", "a search for a step's saddles with the learned potential PET-MAD (88 atoms): 627 s on 16 vCPUs (AMD EPYC).", "rev-vdW-DF2 search for a saddle and its ends in our DFT code, with the learned potential PET-MAD choosing the steps (88 atoms): 570 s on 16 vCPUs (AMD EPYC).", "rev-vdW-DF2 relaxation of a slab in our DFT code (84 atoms): 35 s on 16 vCPUs (AMD EPYC).", "rev-vdW-DF2 single point on a slab in our DFT code, with a search for lower electronic states, 3 runs (84 to 88 atoms): 18 to 240 s each on 16 vCPUs (AMD EPYC).", "r²SCAN+rVV10 single point on a slab in our DFT code, with a search for lower electronic states, 2 runs (84 to 88 atoms): 126 to 135 s each on 16 vCPUs (AMD EPYC).", "optB88-vdW single point on a slab in our DFT code, with a search for lower electronic states, 2 runs (84 to 88 atoms): 29 to 46 s each on 16 vCPUs (AMD EPYC).", "RPBE single point on a slab in our DFT code, with a search for lower electronic states, 2 runs (84 to 88 atoms): 28 to 57 s each on 16 vCPUs (AMD EPYC).", "searches for saddles and their ends with a learned potential, and not DFT (88 atoms): 14 s on one shared H100.", "rev-vdW-DF2 force constants of an adsorbate by finite differences in our DFT code (88 atoms): 337 s on 16 vCPUs (AMD EPYC)."]}